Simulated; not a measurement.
{"formula": "Ba2Pd6AlB", "space_group": "R-3m", "property": "electric field gradients and quadrupole couplings", "method": {"name": "r²SCAN", "program": "our DFT code", "known_error": "In our tests on 74 crystals, 83 quadrupole couplings of various elements lay typically 10% from the measured ones, and within 25% four times in five, though small ones can be far off."}, "notes": ["The gradients are for atoms at rest. Vzz is the tensor's principal value of largest size. A coupling is the size of eQVzz/h, for the isotope's tabulated quadrupole moment Q (Stone, IAEA, INDC(NDS)-0833, 2021).", "The gradient at Pd is what is left of large parts that cancel. In our repeats of gradients over 0.3 × 10²¹ V/m² that passed our other checks, our DFT code's and VASP's sizes differed by over a quarter at 3 of 36 sites of Pd and 12 of 55 of Pt."], "caution": "Some of these results are doubtful; see the notes after them.", "structure": {"cell": {"a": 6.033, "c": 18.635}, "sites": [["Ba", "6c", 0, 0, 0.2783], ["Pd", "18h", 0.1545, 0.8455, 0.1095], ["Al", "3a", 0, 0, 0], ["B", "3b", 0, 0, 0.5]], "relaxed_in": "r²SCAN", "starting_structure": "a calculated one from the Alexandria database"}, "values": {"sites": {"Ba": {"Vzz_1e21_V_per_m2": -2.46, "asymmetry": 0.0, "isotope": "137Ba", "quadrupole_coupling_size_MHz": 14.0, "highest_NQR_line_MHz": 7.02}, "Pd": {"Vzz_1e21_V_per_m2": -7.94, "asymmetry": 0.17, "isotope": "105Pd", "quadrupole_coupling_size_MHz": 127, "highest_NQR_line_MHz": 37.8}, "Al": {"Vzz_1e21_V_per_m2": -4.86, "asymmetry": 0.0, "Vzz_axis": "along c", "isotope": "27Al", "quadrupole_coupling_size_MHz": 17.2, "highest_NQR_line_MHz": 5.17}, "B": {"Vzz_1e21_V_per_m2": -0.01}}}, "ground_state": {"method": "r²SCAN", "program": "our DFT code", "energy_above_hull_meV_per_atom": 89, "magnetic_order": "none"}, "notes_on_the_results": {"notes": ["By Löwdin's projections, Al's p orbital along the axis of Vzz holds 0.98 electrons, and the two across it 0.60 each on average. These counts move charge from anions to cations, so they compare only between sites with like neighbours, and to about 0.03 electron. In our tests such counts followed large changes of a gradient, but not always those of about 10%.", "At Ba, Pd and B, a coarser mesh of k-points may change the gradient by up to a quarter, or by 0.04 × 10²¹ V/m² where it is small.", "At B the asymmetry comes out as 0.00, and 11B's coupling and highest NQR line as 0.0088 and 0.0044 MHz. Only Vzz is given as a value, and it shows only that the gradient is near zero, since in a metal so small a one may be mostly the k-mesh's noise."]}, "run_times": {"this_property": ["Our DFT code, r²SCAN single point with electric field gradients, 2 runs (10 atoms): 11 s (11×11×11 k-mesh) and 19 s (2,646 k-points) on 16 vCPUs (AMD EPYC).", "Our DFT code, r²SCAN single point (10 atoms, 448 k-points): 46 s on 4 vCPUs (Intel Xeon).", "Together these used 11 vCPU-minutes."]}}